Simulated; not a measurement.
{"formula": "LuUF6", "space_group": "Fm-3m", "property": "electric field gradients and quadrupole couplings", "method": {"name": "r²SCAN+U (U = 1 eV on uranium)", "program": "dft", "known_error": "In our tests on 74 crystals, none a known magnet or with a U, 83 quadrupole couplings lay typically 10% from the measured ones, but small ones can be far off, and in four salts with nearly degenerate d orbitals Fe's Mössbauer splittings were mostly 1.6 to 3 times too large."}, "notes": ["The gradients are for atoms at rest. Vzz is the tensor's principal value of largest size.", "Spin–orbit coupling is left out, which can move the gradients at and beside Lu and U. In our tests it moved some heavy elements' by next to nothing, and Bi's in Bi₂Se₃ by over half.", "The gradients are those of the magnetic state, whose order, uneven filling of the orbitals or slight distortion can give a site a gradient or an asymmetry that the structure's symmetry forbids. Where it makes a site's atoms differ, the largest is given.", "The remaining notes are on the crystal's structure and ground state.", "The ground state's moments on uranium are the spins alone, without the orbital moments that spin–orbit coupling brings. The real moments on uranium, and their order, may be quite different, or they may vanish.", "In our tests on UO₂, CeO₂ and CeF₃, the gap in r²SCAN+U was about 1 to 3 eV too narrow (against the measured gaps in Chen and Kaltsoyannis, J. Phys. Chem. C 126, 11426, 2022; Lukens et al., Chemical Science, 2023; and Itoh et al., Journal of Luminescence, 2009).", "With spin–orbit coupling a gap in r²SCAN+U is usually too narrow, so it needn't be nearer the real one than the gap without.", "r²SCAN+U can choose the wrong magnetic order, or give one to a crystal that really has none."], "caution": "The crystal's structure or ground state is in some doubt; see the notes after the results.", "values": {"sites": {"Lu": {"Vzz_1e21_V_per_m2": 0.0}, "U": {"Vzz_1e21_V_per_m2": 0.0}, "F": {"Vzz_1e21_V_per_m2": 3.99, "asymmetry": 0.0, "Vzz_axis": "along ⟨100⟩ (along its bonds to Lu and U)"}}}, "structure": {"cell": {"a": 8.937}, "sites": [["Lu", "4a", 0, 0, 0], ["U", "4b", 0.5, 0.5, 0.5], ["F", "24e", 0.2388, 0, 0]], "relaxed_in": "r²SCAN+U (U = 1 eV on uranium)", "starting_structure": "a calculated one from the Alexandria database"}, "ground_state": {"method": "r²SCAN+U", "program": "dft", "energy_above_hull_meV_per_atom": 137, "magnetic_order": "ferromagnetic", "kind_of_order_is_decided_in_this_method": false}, "notes_on_the_results": {"notes": ["Among the atoms of F, Vzz lies along 3 different directions.", "By Löwdin's projections, F's p orbital along the axis of Vzz holds 1.82 electrons, and the two across it 1.89 each on average. These counts move charge from anions to cations, so they compare only between sites with like neighbours, and to about 0.03 electron. In our tests an imbalance of under 0.2 electron followed the gradient poorly.", "The remaining notes are on the crystal's structure and ground state.", "The magnetic order is undecided, since the lowest states are too close to rank with confidence.", "The gap depends on the order: in r²SCAN+U and on the same k-points, another state, with opposed spins and no net moment, has a gap that is 0.07 eV wider.", "The electrons with a U may settle in several states, and this is the lowest that a search found in this cell."]}, "run_times": {"this_property": ["r²SCAN+U single point with electric field gradients (8 atoms, 6×6×6 k-mesh, spin-polarised): 32 s on 4 vCPUs (Intel Xeon).", "r²SCAN+U single point (8 atoms, 6×6×6 k-mesh, spin-polarised): 27 s on 4 vCPUs (Intel Xeon).", "Together these used 3.9 vCPU-minutes."]}}